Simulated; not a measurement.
{"film": "amorphous Ga–Zn oxide (Ga:Zn = 1:2)", "defect": "one added O", "series": "Added O atoms in amorphous Ga–Zn oxide (Ga:Zn = 1:2), from site to site", "method": "Plane-wave PAW DFT in our DFT code, at the one k-point (¼, ¼, ¼) and at the film's own fixed lattice. r²SCAN found the structures, with the middle of a smooth cutoff at 330 eV in the searches and then at 540 eV. HSE06, DD-PBE0 and HISS are single points at those structures, at 510 eV. DD-PBE0 has 1/ε∞ = 0.302 of exact exchange, by the film's calculated ε∞, and HISS is a double range-separated hybrid. An even number of electrons was relaxed without spin, and then tested for a lower magnetic state in r²SCAN, but in the hybrids only at a peroxide's saddles with a narrow gap. \"HSE06, relaxed\" is no single point, but has each structure converged again in HSE06. At each charge DFT relaxed starting structures about the site. Where a first round of those gave a form of the wanted sort, with an even number of electrons, a learned potential proposed more. The lowest form of that sort was taken, which needn't be the lowest in the cell. Where hops were searched, it then settled, step by step, into any lower minimum that it reaches with its charge kept, either over less than 0.2 eV or, if that minimum is no hop away, by a way no higher than its lowest hop. The film wasn't annealed about it. At −2 the added O is an oxide ion like the rest, and is taken to be the one that is left over when all O are matched to the perfect film's sites by the least movement. At 0 two O are bonded, as a peroxide. The first starts lay within about 3.5 Å of the chosen O, and were followed wherever they relaxed to. The charge −1, which has one hole within 4.2 Å of the added O, was searched from their forms. A single hole counts as trapped if two atoms have at least 0.45 of its spin in r²SCAN, by Hirshfeld's moments. r²SCAN tends to spread a hole, and to distort the film too little about it. It may find none where a hybrid would, and the hybrids' single points may bind one too weakly. That, or a missed form, would make the correlation energy U too low. So a hole was also relaxed in HSE06 directly, with the metals pushed back from one O near the defect, and the spin set there. It began from r²SCAN's lowest minimum, or from the form with no hole, and r²SCAN's starts may include its result. In \"HSE06, relaxed\", levels and comparisons between sites take the lower of the two forms, unless that hole went over 4.2 Å away. Where it's over 0.1 eV the lower, those comparisons leave out the other methods' values that involve this charge, as a film's means always do. They leave out those values in every method where HSE06's hole didn't stay at the defect, and r²SCAN's lies over 0.2 eV above one that spread or went elsewhere. A formation energy has the Fermi level at the same method's conduction edge, counts O from ½O₂ at rest, and has Kumagai and Oba's correction for a charge's images. A level (q/q′) is the Fermi level at which those charges' lowest forms tie. Unless they say otherwise, levels are counted from the same method's conduction edge in the perfect cell, with its atoms at rest, so a positive one is in the band. The valence edge is that cell's highest filled level, and a level under it means that the holes would rather be in the band. Two charges' forms may lie at different places, and what is calculated from both then includes the energy of that move. The edges are from a 2×2×2 mesh through Γ. Electrons that spread over more than a quarter of the atoms are the band's, and give no value. Atoms' charges and spins, lengths and harmonic wavenumbers are r²SCAN's, the last with all but the defect's own atoms held. A free energy adds the ideal gases, those atoms' modes and an O₂'s spin states, less the chosen O's three modes for each O of the film that those atoms include or replace, and no other change in the film's vibrations or edges. To see whether the glass itself had relaxed, each of r²SCAN's forms was undone and relaxed, which can miss a gain. A form one hop away wasn't, and may include one. It's the end of a hop that was recorded, and others may end lower. In, Ga and Zn count as bonded to O, F or N within 2.65, 2.35 and 2.5 Å, and to Cl within 0.35 more. Two anions are bonded within 2.1 Å, or 2.3 with Cl. A metal's count of O leaves out an added O₂. Its bond to O is broken or made if it passes that length by 0.15 Å on both sides. Coordinates are in Å from the middle of the defect's anions, or from the O that has most of a lone hole, as are a form's distances to the chosen site and to other forms. The film's change leaves out any atom that is added or taken out, with its bonds.", "film's_making": "The film is modelled by 7 cubic, periodic and stoichiometric cells of 156 atoms, with no surface and no hydrogen of their own. A learned potential cooled each from a melt, at 30 K/ps from 1,900 to 700 K, at no pressure. Most compositions were cooled more slowly, but those like this one then tend to crystallise. 1 more of this film's cells was dropped for beginning to crystallise. r²SCAN relaxed the cells to zero pressure, though a cube keeps a shear stress of about 1 GPa, and aged them: it put a vacancy (neutral, and +2) or a proton at each O, or a hydride beside each metal atom, relaxed, undid that and relaxed again, and kept any form that was over 0.04 eV lower with no O–O or metal–metal bond. A wider search can still find lower ones. A sputtered or ALD film isn't made so, and its structure may differ.", "known_errors": "At 30 sites of ten such defects in three compositions, r²SCAN's search was repeated with up to twice the starts and other random shakes. Of their 55 forms, 51 kept their energy within 0.05 eV. The other four differed by 0.3 to 0.5 eV (20 to 35% of r²SCAN's mean gap), two each way, so a search can miss a lower form. In cells four times as large, relaxed again in r²SCAN at the lower cutoff and with no new search, 55 formation energies moved by 0.13 eV, and 39 levels by 0.12 (root mean squares; both about 9% of that gap). Those of charged added O, of two holes and of two trapped electrons moved by up to 0.5. At the same structures, 16 r²SCAN levels differed in VASP by 0.04 eV, and 47 formation energies by 0.08 (root mean squares; 3 and 6% of that gap). From each method's conduction edge, 27 two-electron levels of added O, and of N, F or Cl in an O's place, lay on average 0.60 eV higher in r²SCAN than in the RPA with G₀W₀'s edge, and 0.42 higher in HSE06 (20 and 14% of G₀W₀'s gap). DD-PBE0's and HISS's differed from the RPA's by 2 and 4% of it (root mean squares).", "lab_check": "No energy or level of this defect in an amorphous film was compared with a measurement, so those and their trends with composition are unchecked. We found no sound measured energy of a peroxide of In, Ga or Zn. In crystals, the enthalpies of making Li₂O₂, SrO₂ and BaO₂ from their metals' oxides and O₂ were compared with measured ones, at 298 K and with r²SCAN's harmonic modes. HSE06's were too high by 0.29 eV for each added O (a root mean square; 49% of their size), which misses our bar of 0.2 eV, DD-PBE0's by 49%, HISS's by 41% and r²SCAN's by 27%. HSE06's changes between metals were off by 17% of the measured changes, within our bar of 50%. HSE06's gap of amorphous InGaZnO₄ is 21% under measured ones, and DD-PBE0's and HISS's are 8 to 9% over.", "cell": {"atoms": "Ga24 Zn48 O84", "side_Å": 12.62, "film's_density_g/cm³": 5.14}, "site": "cell 7, site 122, an O that was chosen at random, apart from its cell's others", "cell's_gap_eV": {"r²SCAN": 1.58, "HSE06": 2.79, "DD-PBE0": 4.0, "HISS": 3.7, "HSE06, relaxed": 2.82}, "calculated_static_permittivity_in_the_correction": 10.6, "charges": [{"charge": "0", "starting_structures": "54", "it_is": "a peroxide ion", "bonds": ["O–O at 1.477 Å"], "its_anions": [{"atom": "O", "its_metals_(and_how_many_O_each_has)": "Ga at 1.97 Å (5 O), Zn at 2.29 Å (5 O)", "Bader_charge_e": -0.72}, {"atom": "O", "its_metals_(and_how_many_O_each_has)": "Zn at 2.05 Å (4 O), Ga at 2.11 Å (5 O), Zn at 2.21 Å (4 O)", "Bader_charge_e": -0.71}], "from_the_chosen_site_Å": 2.97, "film's_change": {"furthest_move": "Ga by 0.60 Å", "move_over_0.5_Å": "1 Ga and 1 O", "bonds_broken": "1 Ga–O and 1 Zn–O", "bonds_made": "1 Ga–O and 1 Zn–O"}, "atoms_within_3.5_Å_xyz": "O -0.58 -0.14 0.43; O 0.58 0.14 -0.43; Zn -0.66 0.54 -2.22; Zn 2.07 -1.22 -0.08; Ga -0.55 -1.79 1.51; Ga 1.04 2.19 -0.25; Zn -0.66 1.05 2.38; O 0.80 -2.60 0.59; O 0.62 2.26 1.56; Zn -2.32 1.69 -0.13; O -0.25 2.42 -1.61; O -2.51 0.56 -1.66; O 0.16 -0.89 3.04; O -2.52 -1.62 1.10; O 2.76 1.52 -0.77; O -2.49 1.34 1.70; O 2.99 -0.40 1.56; Zn -3.23 -0.99 -0.68", "its_own_atoms'_wavenumbers_cm⁻¹": [892, 501, 396, 310, 285, 240], "highest_filled_Kohn–Sham_level,_where_it's_over_the_valence_edge_and_lies_at_the_defect,_from_the_conduction_edge_eV": {"HSE06, relaxed": -2.61}, "formation_energy_eV": {"r²SCAN": 0.37, "HSE06": 0.52, "DD-PBE0": 0.5, "HISS": 0.47, "HSE06, relaxed": 0.52}, "to_add_for_a_free_energy_eV": {"against": "0.2 bar of O₂"}}, {"charge": "−1", "starting_structures": "7", "its_anions": [{"atom": "O", "its_metals_(and_how_many_O_each_has)": "Zn at 1.93 Å (4 O), Zn at 1.98 Å (4 O), Zn at 1.99 Å (4 O), Zn at 2.13 Å (5 O)", "Bader_charge_e": -1.08, "spin": 0.35}], "atoms_with_at_least_0.1_of_the_hole's_spin": [{"atom": "O", "its_metals_(and_how_many_O_each_has)": "Zn at 1.93 Å (4 O), Zn at 1.98 Å (4 O), Zn at 1.99 Å (4 O), Zn at 2.13 Å (5 O)", "Bader_charge_e": -1.08, "spin": 0.35, "is_the_defect's_own_atom": true}, {"atom": "O", "its_metals_(and_how_many_O_each_has)": "Ga at 1.81 Å (4 O), Zn at 1.91 Å (4 O), Zn at 2.00 Å (4 O)", "Bader_charge_e": -1.23, "spin": 0.14, "from_the_first_Å": 2.72, "is_the_defect's_own_atom": false}], "from_the_chosen_site_Å": 4.91, "film's_change": {"furthest_move": "Zn by 1.14 Å", "move_over_0.5_Å": "1 Zn and 2 O", "bonds_broken": "3 Zn–O"}, "atoms_within_3.5_Å_xyz": "O 0.00 0.00 0.00; Zn -0.36 -1.51 -1.14; Zn 0.59 1.66 -0.90; Zn -1.40 0.27 1.40; Zn 1.68 -0.02 1.32; O 0.11 -0.11 2.63; O 1.81 -1.83 0.63; O -1.96 -0.53 -1.80; O 2.40 1.51 0.13; O 0.36 1.04 -2.73; O 0.04 3.05 0.36; O -2.74 -1.10 1.05; O -2.40 1.90 1.31; O 0.92 -1.93 -2.56; Zn -3.42 -0.30 -0.59; Zn 3.01 -1.54 -0.81; Ga -1.41 0.54 -3.15", "formation_energy_eV": {"r²SCAN": -0.36, "HSE06": 0.01, "DD-PBE0": -0.5, "HISS": -0.48, "HSE06, relaxed": -0.27}, "of_which_the_images'_correction_in_r²SCAN_eV": 0.13, "the_hole_as_it_relaxed_in_HSE06_directly,_with_that_method's_lengths_and_spins": {"its_anions": [{"atom": "O", "its_metals_(and_how_many_O_each_has)": "Zn at 1.93 Å (5 O), Zn at 1.96 Å (4 O), Zn at 1.98 Å (4 O)", "spin": 0.56}], "atoms_with_at_least_0.1_of_the_hole's_spin": [{"atom": "O", "its_metals_(and_how_many_O_each_has)": "Zn at 1.93 Å (5 O), Zn at 1.96 Å (4 O), Zn at 1.98 Å (4 O)", "spin": 0.56, "is_the_defect's_own_atom": true}, {"atom": "O", "its_metals_(and_how_many_O_each_has)": "Ga at 1.82 Å (4 O), Zn at 1.93 Å (4 O), Zn at 2.13 Å (5 O)", "spin": 0.36, "from_the_first_Å": 2.26, "is_the_defect's_own_atom": false}], "from_the_chosen_site_Å": 4.61, "from_the_other_charges'_forms_Å": {"0": 6.5, "−2": 0.4}, "film's_change": {"furthest_move": "Zn by 1.12 Å", "move_over_0.5_Å": "1 Zn", "bonds_broken": "2 Zn–O"}, "formation_energy_eV": {"HSE06, relaxed": -0.27}}}, {"charge": "−2", "starting_structures": "39", "it_is": "an oxide ion", "its_anions": [{"atom": "O", "its_metals_(and_how_many_O_each_has)": "Zn at 1.92 Å (4 O), Zn at 1.92 Å (4 O), Zn at 1.95 Å (4 O), Zn at 2.09 Å (5 O)", "Bader_charge_e": -1.29}], "from_the_chosen_site_Å": 4.93, "film's_change": {"furthest_move": "Zn by 1.19 Å", "move_over_0.5_Å": "1 Zn and 2 O", "bonds_broken": "3 Zn–O"}, "atoms_within_3.5_Å_xyz": "O 0.00 0.00 0.00; Zn -0.41 -1.47 -1.16; Zn 0.56 1.61 -0.88; Zn -1.38 0.27 1.35; Zn 1.62 -0.05 1.31; O 0.05 -0.13 2.67; O 1.90 -1.88 0.70; O 2.41 1.54 0.09; O -2.08 -0.63 -1.93; O 0.32 1.05 -2.76; O 0.02 3.05 0.36; O -2.76 -1.09 1.05; O 0.89 -1.92 -2.57; O -2.43 1.89 1.32; Zn 2.97 -1.54 -0.83; Zn -3.41 -0.30 -0.62", "its_own_atoms'_wavenumbers_cm⁻¹": [544, 525, 385], "highest_filled_Kohn–Sham_level,_where_it's_over_the_valence_edge_and_lies_at_the_defect,_from_the_conduction_edge_eV": {"r²SCAN": -0.8, "HSE06": -2.0, "DD-PBE0": -3.21, "HISS": -2.89, "HSE06, relaxed": -2.04}, "formation_energy_eV": {"r²SCAN": -1.37, "HSE06": -1.69, "DD-PBE0": -2.78, "HISS": -2.73, "HSE06, relaxed": -1.72}, "of_which_the_images'_correction_in_r²SCAN_eV": 0.54, "to_add_for_a_free_energy_eV": {"against": "0.2 bar of O₂", "100 °C": 0.4}}], "between_the_charges'_forms_in_r²SCAN_Å": {"0 and −1": 6.9, "0 and −2": 6.9, "−1 and −2": 0.0}, "levels_from_the_conduction_edge_eV": {"(0/−2)": {"r²SCAN": -0.87, "HSE06": -1.11, "DD-PBE0": -1.64, "HISS": -1.6, "HSE06, relaxed": -1.12}, "(0/−1)": {"r²SCAN": -0.73, "HSE06": -0.52, "DD-PBE0": -1.0, "HISS": -0.95, "HSE06, relaxed": -0.78}, "(−1/−2)": {"r²SCAN": -1.0, "HSE06": -1.7, "DD-PBE0": -2.29, "HISS": -2.24, "HSE06, relaxed": -1.46}}, "those_levels_over_the_valence_edge_eV": {"(0/−2)": {"r²SCAN": 0.72, "HSE06": 1.68, "DD-PBE0": 2.36, "HISS": 2.1, "HSE06, relaxed": 1.7}, "(0/−1)": {"r²SCAN": 0.85, "HSE06": 2.27, "DD-PBE0": 3.01, "HISS": 2.75, "HSE06, relaxed": 2.03}, "(−1/−2)": {"r²SCAN": 0.58, "HSE06": 1.09, "DD-PBE0": 1.72, "HISS": 1.46, "HSE06, relaxed": 1.36}}, "correlation_energy_U,_the_second_electron's_level_less_the_first's_eV": {"r²SCAN": -0.27, "HSE06": -1.19, "DD-PBE0": -1.29, "HISS": -1.29, "HSE06, relaxed": -0.67}, "stablest_of_these_charges_at_the_conduction_edge,_before_any_hop": {"r²SCAN": "−2", "HSE06": "−2", "DD-PBE0": "−2", "HISS": "−2", "HSE06, relaxed": "−2"}, "those_methods_agree_on_it": true, "note_on_the_runs": "A run of rough relaxations has up to four, with the time of all and the steps of the longest.", "run_times": ["rough r²SCAN relaxations of a search, in our DFT code, 35 runs (156 to 157 atoms): 136 to 2,398 s each on 4 vCPUs (AMD EPYC, Intel Xeon).", "relaxations with a learned potential, and not DFT, 2 runs (157 atoms): 5 to 6 s each on one shared H100.", "r²SCAN relaxation and single point, in our DFT code, 3 runs (157 atoms): 190 to 919 s each on 8 vCPUs (AMD EPYC, Intel Xeon).", "single points in HSE06, DD-PBE0, HISS, with the search for lower states, in our DFT code, 3 runs (157 atoms): 38 to 112 s each on one H100.", "HSE06 relaxation and single point, in our DFT code, 4 runs (157 atoms): 19 to 53 s each on one H100.", "r²SCAN force constants by finite differences, in our DFT code, 3 runs (156 to 157 atoms): 190 to 644 s each on 8 vCPUs (AMD EPYC, Intel Xeon).", "the molecule O₂ in each method, in our DFT code (2 atoms): 43 s on one H200.", "rough r²SCAN relaxations of a search, in our DFT code (156 atoms): 7 s on one H200.", "r²SCAN relaxation and single point, in our DFT code (156 atoms): 10 s on one H200.", "single points in HSE06, DD-PBE0, HISS, with the search for lower states, in our DFT code (156 atoms): 34 s on one H200.", "HSE06 relaxation and single point, in our DFT code (156 atoms): 20 s on one H200.", "single points in r²SCAN, HSE06, DD-PBE0, HISS, with the search for lower states, in our DFT code (156 atoms): 102 s on one H200.", "single points in HSE06, with the search for lower states, in our DFT code (156 atoms): 30 s on one H200."]}